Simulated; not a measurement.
{"series": "β-hydride elimination, as the face changes (reaction: C₂H₅* → H* + C₂H₄(g); crystal: AlAs; cover of the other sites: none; other atom's group: nothing)", "what_changes": "the face", "about": "These values are gathered from the members' own records, and the series may have further members that aren't given here. A pair of members is compared in the methods that have both. The methods disagree on it if two put it in opposite orders, each by more than any stated margin, and it's otherwise too close to tell if one is within that margin. Signs are counted likewise. A percentage is null where the mean size is within the margin. Agreement between methods doesn't show that they're right.", "quantities": [{"quantity": "the reaction energy, in eV", "methods_and_checks": ["Plane-wave PAW DFT on slabs in the DFT code, with no zero-point terms. A learned potential proposed the structures, r²SCAN+rVV10 converged them, and any other method is a single point on those. Too few measurements were found to check this sort of step. Against 2 barriers to ethylene's leaving from ethyl groups on Si(001), with and without Ge, with zero-point terms added and the lowest of our mechanisms for each, r²SCAN+rVV10 was off by 0.06 eV on average (3% of their mean size), and too high in 1. On the same structures the error was 0.17 eV (9%) in HSE06-D3(BJ), 0.16 eV (8%) in rev-vdW-DF2, 0.59 eV (31%) in RPBE. Both references rest on desorption peaks with an assumed prefactor, and are uncertain by about 15%. RPBE has no dispersion term, so can put a state that dispersion binds, as it does a large adsorbed molecule, far too high. The methods' agreement is therefore also counted without it."], "members": [{"member": "(001)-c(4×4)β, at the two atoms of one dimer (As–C₂H₅ and bare As)", "note": "Its own record lists a doubt.", "r²SCAN+rVV10": 1.49, "HSE06-D3(BJ)": 1.59, "rev-vdW-DF2": 1.34, "RPBE": 0.87}, {"member": "(110), at two bonded surface atoms (Al–C₂H₅ and bare As)", "r²SCAN+rVV10": 1.61, "HSE06-D3(BJ)": 1.72, "rev-vdW-DF2": 1.47, "RPBE": 1.12}], "agreement": {"margin": 0.03, "all methods but RPBE": {"on_each_member's_sign": {"agree": 2, "disagree": 0}, "on_each_pair's_order": {"agree": 1, "disagree": 0}}, "all methods": {"on_each_member's_sign": {"agree": 2, "disagree": 0}, "on_each_pair's_order": {"agree": 1, "disagree": 0}}, "HSE06-D3(BJ) against r²SCAN+rVV10": {"on_each_member's_sign": {"agree": 2, "disagree": 0}, "on_each_pair's_order": {"agree": 1, "disagree": 0}, "mean_difference": 0.105, "mean_absolute_difference_as_percent_of_the_mean_size": 6.8, "mean_absolute_difference_in_changes_between_members_as_percent_of_their_mean_size": 8.3}, "rev-vdW-DF2 against r²SCAN+rVV10": {"on_each_member's_sign": {"agree": 2, "disagree": 0}, "on_each_pair's_order": {"agree": 1, "disagree": 0}, "mean_difference": -0.145, "mean_absolute_difference_as_percent_of_the_mean_size": 9.4, "mean_absolute_difference_in_changes_between_members_as_percent_of_their_mean_size": 8.3}, "RPBE against r²SCAN+rVV10": {"on_each_member's_sign": {"agree": 2, "disagree": 0}, "on_each_pair's_order": {"agree": 1, "disagree": 0}, "mean_difference": -0.555, "mean_absolute_difference_as_percent_of_the_mean_size": 35.8, "mean_absolute_difference_in_changes_between_members_as_percent_of_their_mean_size": 108.3}}}]}